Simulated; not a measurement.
{"fragment": "PtI", "formula": "PtI", "face": "Pt(111)", "about": "Part of a network of reactions for the thermal atomic layer deposition of Pt on itself. The slab was cut from the crystal at rev-vdW-DF2's lattice (a = 3.954 Å), and is 6.8 Å thick, with its lowest 50% of atoms held. In rev-vdW-DF2's tests of this slab with Cl, CO and an adatom, a finer k-mesh than the energies' moved an energy of adsorption by up to 0.02 eV (1.5%), a wider cell (where the site was the same) by 0.03 eV (1.7%), and more held layers by 0.04 eV (2.7%), where the percentages are of those energies' mean size.", "method": "Plane-wave PAW DFT. rev-vdW-DF2 made the structures and vibrations, from starts that learned potentials proposed, and r²SCAN+rVV10, optB88-vdW and RPBE are single points on those structures. optB88-vdW is close kin to rev-vdW-DF2, so their agreement shows little, and RPBE has no dispersion, so it binds large fragments too weakly. A star marks what is adsorbed. Each fragment is alone in its cell on a clean face, where a film that grows is crowded and rough. Energies are electronic, with no zero-point energy unless they say so. The slab is Pt76, with its lowest 38 atoms held, in a cell of 1.29 nm² by 22.5 Å, with a dipole correction. Its k-mesh is 2×2 shifted for structures and 3×3 shifted for energies, which are extrapolated from a Gaussian smearing of 0.2 eV. Each energy had a search for lower electronic states. rev-vdW-DF2's also tested for a magnet, and the other methods have spin only where it found one. Free molecules and solids were relaxed in rev-vdW-DF2 too, in cells and meshes of their own, and each method has one cutoff for them and the slab. Atoms count as bonded within 1.22 times the sum of their covalent radii plus 0.1 Å, and hollows of different stacking aren't told apart. Wavenumbers are with the slab held still, so by the reduced mass the stretch of a bond to one of its atoms is too low, by up to about half where that atom is much the lighter.", "search": "The learned potential PET-MAD relaxed 40 starts, which were made by docking it at random sites. It then tried 16 changes to the lowest. Another learned potential relaxed 48 more starts. DFT relaxed 2 of the proposed structures.", "known_errors": ["Against 9 binding energies of H, O and small molecules on Ru, Rh and Ir, derived from measurements, the mean absolute error was 0.33 eV (29% of the mean size) in rev-vdW-DF2, 0.49 (43%) in r²SCAN+rVV10, 0.33 (29%) in optB88-vdW and 0.29 (25%) in RPBE. In rev-vdW-DF2, all of them were too strong. RPBE's error is mostly that of NH₃ and two alkanes, which it binds too weakly or not at all. In rev-vdW-DF2, 7 differences between them of over 0.2 eV (0.61 on average) were 25% off, and 100% had the right sign. So rev-vdW-DF2 missed our pass mark (0.2 eV and 25%, with differences under 50% off and 85% right in sign). Trends between faces are barely tested. No measured case had a halogen, a precursor or a large ligand, or was on Mo or a compound.", "In all 26 whole reactions that were checked against tabulated enthalpies (of metal halides, carbonyls and RuO₄), all four methods put the way from the gaseous precursor to the film too far uphill, by a mean 1.6 to 1.9 eV a molecule (47% to 57% of the mean size). Their spread doesn't show this error, and how it's shared among the steps is unknown.", "A random 75 early fragments were searched again, about three times as hard and from another seed. In rev-vdW-DF2 that found a state over 0.1 eV lower (3% of a mean formation energy) in 6 of them, by at most 0.8 eV. The larger ones among them had had about 50 to 65 starts on PET-MAD, where later ones have 112."], "formation_energy_eV": {"reaction": "Pt(solid) + HI(g) → PtI* + 0.5 H2(g)", "rev-vdW-DF2": -0.81, "r²SCAN+rVV10": -1.03, "optB88-vdW": -0.87, "RPBE": -0.36, "range": "0.67 eV, 87% of their mean size (0.22 eV without RPBE)", "signs": "agree"}, "in_rev-vdW-DF2": {"bonded": "Pt to 3 Pt; I to 1 Pt", "bonds_to_the_slab_Å": {"Pt1–Pt(s)": [2.57, 2.57, 2.63], "I2–Pt(s)": [2.68]}, "own_bonds_Å": {"Pt1–I2": 2.59}, "bader_charge_e": 0.05, "bader_charges_e": {"Pt1": -0.04, "I2": 0.1}, "work_function_eV": {"clean": 5.95, "with_it": 5.57}, "d_band_centre_of_the_bonded_atoms_when_clean_eV": -2.18, "largest_move_of_a_slab_atom_Å": 0.16, "wavenumbers_cm-1": "33 61 85 101 133 155", "structure_Å": "Pt1 0.00 0.00 1.92; I2 1.47 -1.98 2.72; Pt(s) -0.87 -1.41 -0.05; Pt(s) 1.60 0.43 -0.05; Pt(s) -1.12 1.52 0.08; Pt(s) 1.81 -2.44 0.10"}, "run_times": ["a search for a fragment's poses with the learned potential PET-MAD (78 atoms): 98 s on 16 vCPUs (AMD EPYC).", "relaxations with a learned potential, and not DFT (78 atoms): 6 s on one shared H100.", "rev-vdW-DF2 relaxation of a slab, 3 runs (76 to 78 atoms): 85 to 610 s each on 16 vCPUs (Intel Xeon).", "rev-vdW-DF2 single point on a slab, with a search for lower electronic states, 3 runs (76 to 78 atoms): 46 to 547 s each on 16 vCPUs (AMD EPYC, Intel Xeon).", "r²SCAN+rVV10 single point on a slab, with a search for lower electronic states, 2 runs (76 to 78 atoms): 208 to 251 s each on 16 vCPUs (AMD EPYC).", "optB88-vdW single point on a slab, with a search for lower electronic states, 2 runs (76 to 78 atoms): 62 to 71 s each on 16 vCPUs (AMD EPYC).", "RPBE single point on a slab, with a search for lower electronic states, 2 runs (76 to 78 atoms): 78 to 120 s each on 16 vCPUs (AMD EPYC, Intel Xeon).", "rev-vdW-DF2 force constants of an adsorbate by finite differences in the DFT code (78 atoms): 286 s on 16 vCPUs (AMD EPYC)."]}